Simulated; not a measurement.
{"formula": "K3Li3As2", "space_group": "R-3m", "property": "effective masses", "method": {"name": "r²SCAN+rVV10 without spin–orbit coupling or phonons, as the bare bands' conductivity masses, averaged over each edge's carriers at 300 K", "program": "The DFT code and BoltzTraP2 26.3.1", "known_error": "We have no test on bands as narrow as its holes', whose masses depend strongly on the functional, and whose real carriers often hop as small polarons, while in our tests the electrons' masses of 12 semiconductors were 8% off HSE06's."}, "notes": ["A carrier's mass is the harmonic mean over directions.", "The distance to the next band is the least at one k-point, among the states within 0.1 eV of the edge.", "Coordinates of k are in the reciprocal axes of the conventional cell.", "The remaining notes are on the crystal's structure and ground state.", "The gap in r²SCAN+rVV10 is typically 20 to 30% too narrow, by our tests."], "structure": {"cell": {"a": 5.914, "c": 22.078}, "sites": [["K", "3a", 0, 0, 0], ["K", "6c", 0, 0, 0.3968], ["Li", "9d", 0.5, 0, 0.5], ["As", "6c", 0, 0, 0.2472]], "relaxed_in": "r²SCAN+rVV10", "starting_structure": "a calculated one, made by putting other elements into a structure from the Materials Project or the Crystallography Open Database and relaxing it with the learned potential PET-OMat"}, "values": {"electron_mass_mₑ": 0.22, "electron_masses_by_direction_mₑ": {"in the ab plane": 0.21, "along c": 0.25}, "electron_density_of_states_mass_mₑ": 0.22, "effective_density_of_conduction_states_at_300_K_per_cm3": 2.5e+18, "conduction_bottom_at": "Γ", "distance_to_the_next_conduction_band_eV": 0.91, "hole_mass_mₑ": 3.2, "hole_masses_by_direction_mₑ": {"in the ab plane": 5.5, "along c": 1.7}, "hole_density_of_states_mass_mₑ": 12, "effective_density_of_valence_states_at_300_K_per_cm3": 1e+21, "valence_top_at": "near k = (0.19, 0.2, 1.48)", "distance_to_the_next_valence_band_eV": 0.0}, "ground_state": {"method": "r²SCAN+rVV10", "program": "dft", "energy_above_hull_meV_per_atom": 37, "magnetic_order": "none"}, "run_times": {"this_property": ["r²SCAN+rVV10 single point with band energies, 3 runs (8 atoms, 49 k-points): from 3 s (bands at 1 k-point) to 7 s (bands at 51 k-points) on 4 vCPUs (AMD EPYC), summing to 15 s.", "r²SCAN+rVV10 single point with band energies, 4 runs (8 atoms, 49 k-points): from 6 s (bands at 259 k-points) to 18 s (bands at 320 k-points) on 16 vCPUs (Intel Xeon), summing to 37 s.", "BoltzTraP2, band interpolation and Boltzmann transport (8 atoms, 6 bands, 518 irreducible k-points): 16 s on 4 vCPUs (AMD EPYC).", "Together these used 12 vCPU-minutes."]}}